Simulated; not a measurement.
{"formula": "Ni15Ti4O24", "space_group": "P-3m1", "property": "dielectric response", "method": {"name": "r²SCAN+U (U = 2.4 eV on Ni and 1.4 eV on Ti) finite displacements for the vibrations and the Born charges, by forces and Berry phases, and HSE06 perturbation theory for the electronic permittivity, at 0 K, in its magnetic order", "program": "dft", "known_error": "In our tests of this method on magnetic insulators in which HSE06 gave a value, most of them with a U, the electronic permittivity was typically 5% from the measured one (12 crystals, whose mean errors reached 10%), and the static one typically 7% (15, many measured at room temperature, whose mean errors reached 21%)."}, "notes": ["Perturbation theory here doesn't take r²SCAN with spin, so the electronic permittivity is HSE06's, on the same structure.", "The indices and the reflectance, at normal incidence, hold well below the gap and above the vibrations, and the polarisability is by Clausius and Mossotti's relation. A single permittivity is a mean over directions, and the single index and the reflectance follow from the mean electronic permittivity. The principal indices are listed lowest first, and the birefringence is their spread.", "Tensors have x along a and y in the plane of a and b, and a Born tensor is that of the atom at its site's listed position, with a row for each direction of the field. An element's sites are numbered in the structure's order.", "The listed frequencies are harmonic, at Γ and transverse, with each degenerate set given once. Stability away from Γ wasn't calculated.", "The remaining notes are on the crystal's structure and ground state.", "In our tests on oxides of divalent Mn or Ni, the gap in r²SCAN with a U was mostly too narrow, by up to 1.8 eV.", "r²SCAN+U can choose the wrong magnetic order, or give one to a crystal that really has none."], "structure": {"cell": {"a": 5.904, "c": 14.375}, "sites": [["Ni", "1a", 0, 0, 0], ["Ni", "2d", "1/3", "2/3", 0.3324], ["Ni", "3e", 0.5, 0, 0], ["Ni", "3f", 0.5, 0, 0.5], ["Ni", "6i", 0.1648, 0.8352, 0.1665], ["Ti", "2c", 0, 0, 0.3759], ["Ti", "2d", "1/3", "2/3", 0.7117], ["O", "2c", 0, 0, 0.2483], ["O", "2d", "1/3", "2/3", 0.0831], ["O", "2d", "1/3", "2/3", 0.5832], ["O", "6i", 0.1503, 0.8497, 0.9252], ["O", "6i", 0.1703, 0.8297, 0.4174], ["O", "6i", 0.4965, 0.5035, 0.247]], "relaxed_in": "r²SCAN+U (U = 2.4 eV on Ni and 1.4 eV on Ti)", "starting_structure": "a calculated one from the Materials Project"}, "values": {"static_permittivity": 10.2, "electronic_permittivity": 4.88, "ionic_permittivity": 5.28, "refractive_index": 2.21, "principal_refractive_indices": [2.206, 2.211, 2.211], "birefringence": 0.005, "reflectance_below_the_gap": 0.142, "electronic_polarisability_Å3_per_formula_unit": 58.4, "static_permittivity_tensor": [[10.1, 0, 0], [0, 10.1, 0], [0, 0, 10.2]], "electronic_permittivity_tensor": [[4.89, 0, 0], [0, 4.89, 0], [0, 0, 4.86]], "born_charges_e": [{"site": "Ni1", "mean": 1.94, "tensor": [[2.06, 0, 0], [0, 2.06, 0], [0, 0, 1.69]]}, {"site": "Ni2", "mean": 2.27, "tensor": [[2.45, 0, 0], [0, 2.45, 0], [0, 0, 1.92]]}, {"site": "Ni3", "mean": 2.12, "tensor": [[3.04, 0, 0], [0, 1.91, -0.45], [0, -0.4, 1.42]]}, {"site": "Ni4", "mean": 2.28, "tensor": [[2.45, 0, 0], [0, 1.85, -0.22], [0, -0.22, 2.54]]}, {"site": "Ni5", "mean": 2.15, "tensor": [[2.07, -0.14, 0.07], [-0.14, 1.91, -0.04], [0.04, -0.03, 2.46]]}, {"site": "Ti1", "mean": 4.33, "tensor": [[4.26, 0, 0], [0, 4.26, 0], [0, 0, 4.48]]}, {"site": "Ti2", "mean": 4.3, "tensor": [[4.27, 0, 0], [0, 4.27, 0], [0, 0, 4.38]]}, {"site": "O1", "mean": -2.19, "tensor": [[-1.34, 0, 0], [0, -1.34, 0], [0, 0, -3.88]]}, {"site": "O2", "mean": -2.13, "tensor": [[-2.25, 0, 0], [0, -2.25, 0], [0, 0, -1.89]]}, {"site": "O3", "mean": -2.26, "tensor": [[-1.45, 0, 0], [0, -1.45, 0], [0, 0, -3.89]]}, {"site": "O4", "mean": -1.71, "tensor": [[-1.86, 0.16, 0.08], [0.16, -1.68, -0.05], [0.07, -0.04, -1.59]]}, {"site": "O5", "mean": -2.21, "tensor": [[-2.92, 0.85, -0.57], [0.85, -1.93, 0.33], [-0.62, 0.36, -1.79]]}, {"site": "O6", "mean": -2.19, "tensor": [[-2.87, 0.75, -0.6], [0.75, -2.0, 0.35], [-0.67, 0.38, -1.71]]}], "infrared_active_frequencies_cm-1": [81, 149, 151, 165, 189, 195, 202, 204, 208, 211, 218, 234, 242, 256, 287, 294, 310, 312, 317, 327, 336, 339, 356, 368, 380, 382, 420, 448, 450, 456, 481, 484, 499, 508, 581, 596, 622, 638, 652, 703, 736, 760], "permittivity_that_each_adds": [0.01, 0.01, 0.0, 0.0, 0.01, 0.0, 0.02, 0.02, 0.0, 0.01, 0.02, 0.02, 0.03, 0.05, 0.05, 0.0, 0.62, 0.13, 0.18, 0.32, 0.02, 0.04, 0.21, 0.15, 0.37, 0.05, 0.7, 0.11, 0.0, 0.0, 0.03, 0.17, 0.13, 0.03, 0.08, 0.34, 0.75, 0.35, 0.0, 0.22, 0.0, 0.0], "other_optical_frequencies_cm-1": [93, 154, 155, 160, 163, 170, 203, 210, 213, 215, 232, 248, 290, 300, 301, 309, 314, 323, 340, 342, 344, 352, 373, 375, 378, 395, 398, 416, 454, 458, 482, 486, 508, 548, 561, 576, 636, 638, 638, 731, 766, 792], "highest_polar_longitudinal_frequency_cm-1": 799}, "ground_state": {"method": "r²SCAN+U", "program": "dft", "energy_above_hull_meV_per_atom": 0, "magnetic_order": "ferrimagnetic"}, "notes_on_the_results": {"notes": ["Of the 5.28 that the ions add to the mean permittivity, 0.75 comes from the vibration at 622 cm⁻¹ (kinetic energy 66% O and 34% Ti), 0.70 from that at 420 cm⁻¹ (86% O and 13% Ni) and 0.62 from that at 310 cm⁻¹ (71% Ni and 24% O). The polar vibrations' mean frequency, weighted by what each adds and taken over inverse squares, is 406 cm⁻¹. That leaves out those under 234 cm⁻¹, which together add only 0.09.", "The lowest optical vibration's kinetic energy is 65% Ni and 26% O, and the highest one's 74% O and 25% Ti.", "The structure's symmetry forbids piezoelectricity.", "For comparison, the crystal was relaxed again and calculated wholly in PBEsol, with a U of 6.2 eV on Ni. Its volume there is 0.3% smaller. Its gap on the k-mesh is then 1.60 eV. That gives a mean electronic permittivity of 5.47 and a static one of 10.8, with the lowest vibration at 79 cm⁻¹. That relaxation, and any run in PBEsol with phonons or Berry phases, count in this record's times, but not in its values."]}, "run_times": {"this_property": ["r²SCAN+U finite-difference Γ-point phonons with their ground state (43 atoms, 50 k-points, spin-polarised): 55 min on 16 vCPUs (Intel Xeon).", "r²SCAN+U single point with Berry-phase polarisation, 34 runs (43 atoms, 50 k-points, spin-polarised): 19 s to 2.9 min each on 16 vCPUs, summing to 30 min.", "HSE06 single point (43 atoms, 9 k-points, spin-polarised): 28 s on 16 vCPUs (AMD EPYC).", "HSE06 DFPT permittivity and Born charges with their ground state (43 atoms, 9 k-points, further k-points of its own for the field's response, spin-polarised): 11 min on 32 vCPUs (Intel Xeon).", "PBEsol+U single point, 2 runs (43 atoms, spin-polarised): 30 s (36 k-points) and 80 s (144 k-points) on 4 vCPUs (Intel Xeon 6975P-C).", "PBEsol+U relaxation (43 atoms, 36 k-points, spin-polarised, 5 steps): 41 s on 4 vCPUs (AMD EPYC 9R45).", "PBEsol+U single point with band energies (43 atoms, 144 k-points, bands at 33 k-points, spin-polarised): 4 s on one H100 GPU.", "PBEsol+U single point with band energies (43 atoms, 144 k-points, bands at 32 k-points, spin-polarised): 66 s on 16 vCPUs (AMD EPYC).", "PBEsol+U DFPT Γ-point phonons, permittivity and Born charges with their ground state (43 atoms, 50 k-points, further k-points of its own for the field's response, spin-polarised): 7.5 min on 16 vCPUs (AMD EPYC).", "Together these used 31 vCPU-hours and 4 s of an H100."]}}